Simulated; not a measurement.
{"series": "the step X–H + H in a bond of the channel → bare X + H₂, in a cell of charge −1 (X is the site's own atom), at the dangling bonds in a stack of SiO₂ on Si(001) (model 2)", "what_changes": "the site", "about": "These values are gathered from the members' own records, and the series may have further members that aren't given here. A pair of members is compared in the methods that have both. The methods disagree on it if two put it in opposite orders, each by more than any stated margin, and it's otherwise too close to tell if one is within that margin. Signs are counted likewise. A percentage is null where the mean size is within the margin. Agreement between methods doesn't show that they're right.", "quantities": [{"quantity": "the barrier from the start, in eV", "methods_and_checks": ["Plane-wave PAW DFT, with waves that fade out about a cutoff of 510 eV and end at 561, the one k-point (¼, ¼, ¼) and 0.01 eV of Gaussian smearing. A learned potential proposed each route, and r²SCAN and HSE06 each relaxed its ends and its elastic band, unless a member's note says otherwise. The other hybrids are single points on HSE06's path, and the other functionals on r²SCAN's. Each member has its own lowest route, so the partner atoms can differ, as well as what the series changes. A route has a start and an end. Each is this route's own local minimum, with the reactants or the products side by side, and their lowest form can lie well under it. A site alone was relaxed once from the clean stack's structure, with no search for lower forms. Against 10 measured activation energies of H₂'s reaction with dangling bonds and of the H's loss, with zero-point terms, HSE06 was 0.35 eV off on average (16% of their size). That missed our marks, but beat predicting no change between like cases. The others' mean misses were: HISS 0.36 eV (17%), r²SCAN 0.39 eV (18%). At the Si and Ge of a channel, its barriers counted from H₂ in the gas were on average 0.33 eV too low (21%), and its energies to free an H atom 0.48 eV too high (18%). Some of the measured barriers count from H₂ dissolved in the oxide, which could move that first error by 0.1 eV (6%) either way. Those are all in Si, SiGe, SiC or SiO₂, and no other material's, passivant's or step's energy was checked. For SiO₂ on Si(001) (model 2), the HSE06 barrier for holes from Si into amorphous SiO₂, as a mean over its interfaces, is 0.73 eV (16%) under the median of 4 laboratories' measurements. For SiO₂ on Si(001) (model 2), the HSE06 barrier for electrons from the valence edge of Si into amorphous SiO₂, as a mean over its interfaces, is 0.51 eV (12%) under the median of 2 laboratories' measurements. "], "members": [{"member": "a dangling bond on Si, backed by three Si (a model of the Pb1 centre), at H139, 1.1 Å into the Si from interface 2, Si(001) under SiO₂", "note": "In HSE06 and r²SCAN H259 starts on Si169 alone, and not midway in a bond.", "HSE06": 0.68, "HISS": 0.83, "r²SCAN": 0.62}, {"member": "a dangling bond on Si, backed by two O and one Si, at H134, 0.9 Å into the amorphous SiO₂ from interface 1, Si(001) under SiO₂", "note": "In HSE06 and r²SCAN H259 starts on Si146 alone, and not midway in a bond. In HSE06 and r²SCAN the program warned that an end may lie above its minimum, which would make the barrier from it too low. In HSE06 the path passes a well of at least 0.21 eV, so it is more than one step, and only one of its tops was climbed. In HSE06 the path dips at least 0.19 eV under its end on that side of the top, so the barrier from that dip is higher. The two paths differ in whether Si126–Si133 changes, so some of the functionals' spread may come from that.", "HSE06": 1.21, "HISS": 1.4, "r²SCAN": 1.14}], "agreement": {"margin": 0.05, "all methods": {"on_each_member's_sign": {"agree": 2, "disagree": 0}, "on_each_pair's_order": {"agree": 1, "disagree": 0}}, "HISS against HSE06": {"on_each_member's_sign": {"agree": 2, "disagree": 0}, "on_each_pair's_order": {"agree": 1, "disagree": 0}, "mean_difference": 0.17, "mean_absolute_difference_as_percent_of_the_mean_size": 18.0, "mean_absolute_difference_in_changes_between_members_as_percent_of_their_mean_size": 7.5}, "r²SCAN against HSE06": {"on_each_member's_sign": {"agree": 2, "disagree": 0}, "on_each_pair's_order": {"agree": 1, "disagree": 0}, "mean_difference": -0.065, "mean_absolute_difference_as_percent_of_the_mean_size": 6.9, "mean_absolute_difference_in_changes_between_members_as_percent_of_their_mean_size": 1.9}}}, {"quantity": "the reverse barrier, in eV", "methods_and_checks": ["Plane-wave PAW DFT, with waves that fade out about a cutoff of 510 eV and end at 561, the one k-point (¼, ¼, ¼) and 0.01 eV of Gaussian smearing. A learned potential proposed each route, and r²SCAN and HSE06 each relaxed its ends and its elastic band, unless a member's note says otherwise. The other hybrids are single points on HSE06's path, and the other functionals on r²SCAN's. Each member has its own lowest route, so the partner atoms can differ, as well as what the series changes. A route has a start and an end. Each is this route's own local minimum, with the reactants or the products side by side, and their lowest form can lie well under it. A site alone was relaxed once from the clean stack's structure, with no search for lower forms. Against 10 measured activation energies of H₂'s reaction with dangling bonds and of the H's loss, with zero-point terms, HSE06 was 0.35 eV off on average (16% of their size). That missed our marks, but beat predicting no change between like cases. The others' mean misses were: HISS 0.36 eV (17%), r²SCAN 0.39 eV (18%). At the Si and Ge of a channel, its barriers counted from H₂ in the gas were on average 0.33 eV too low (21%), and its energies to free an H atom 0.48 eV too high (18%). Some of the measured barriers count from H₂ dissolved in the oxide, which could move that first error by 0.1 eV (6%) either way. Those are all in Si, SiGe, SiC or SiO₂, and no other material's, passivant's or step's energy was checked. For SiO₂ on Si(001) (model 2), the HSE06 barrier for holes from Si into amorphous SiO₂, as a mean over its interfaces, is 0.73 eV (16%) under the median of 4 laboratories' measurements. For SiO₂ on Si(001) (model 2), the HSE06 barrier for electrons from the valence edge of Si into amorphous SiO₂, as a mean over its interfaces, is 0.51 eV (12%) under the median of 2 laboratories' measurements. "], "members": [{"member": "a dangling bond on Si, backed by three Si (a model of the Pb1 centre), at H139, 1.1 Å into the Si from interface 2, Si(001) under SiO₂", "note": "In HSE06 and r²SCAN H259 starts on Si169 alone, and not midway in a bond.", "HSE06": 0.7, "HISS": 0.82, "r²SCAN": 0.66}, {"member": "a dangling bond on Si, backed by two O and one Si, at H134, 0.9 Å into the amorphous SiO₂ from interface 1, Si(001) under SiO₂", "note": "In HSE06 and r²SCAN H259 starts on Si146 alone, and not midway in a bond. In HSE06 and r²SCAN the program warned that an end may lie above its minimum, which would make the barrier from it too low. In HSE06 the path passes a well of at least 0.21 eV, so it is more than one step, and only one of its tops was climbed. In HSE06 the path dips at least 0.19 eV under its end on that side of the top, so the barrier from that dip is higher. The two paths differ in whether Si126–Si133 changes, so some of the functionals' spread may come from that.", "HSE06": 0.35, "HISS": 0.44, "r²SCAN": 0.26}], "agreement": {"margin": 0.05, "all methods": {"on_each_member's_sign": {"agree": 2, "disagree": 0}, "on_each_pair's_order": {"agree": 1, "disagree": 0}}, "HISS against HSE06": {"on_each_member's_sign": {"agree": 2, "disagree": 0}, "on_each_pair's_order": {"agree": 1, "disagree": 0}, "mean_difference": 0.105, "mean_absolute_difference_as_percent_of_the_mean_size": 20.0, "mean_absolute_difference_in_changes_between_members_as_percent_of_their_mean_size": 8.6}, "r²SCAN against HSE06": {"on_each_member's_sign": {"agree": 2, "disagree": 0}, "on_each_pair's_order": {"agree": 1, "disagree": 0}, "mean_difference": -0.065, "mean_absolute_difference_as_percent_of_the_mean_size": 12.4, "mean_absolute_difference_in_changes_between_members_as_percent_of_their_mean_size": 14.3}}}, {"quantity": "the reaction energy, in eV", "methods_and_checks": ["Plane-wave PAW DFT, with waves that fade out about a cutoff of 510 eV and end at 561, the one k-point (¼, ¼, ¼) and 0.01 eV of Gaussian smearing. A learned potential proposed each route, and r²SCAN and HSE06 each relaxed its ends and its elastic band, unless a member's note says otherwise. The other hybrids are single points on HSE06's path, and the other functionals on r²SCAN's. Each member has its own lowest route, so the partner atoms can differ, as well as what the series changes. A route has a start and an end. Each is this route's own local minimum, with the reactants or the products side by side, and their lowest form can lie well under it. A site alone was relaxed once from the clean stack's structure, with no search for lower forms. Against 10 measured activation energies of H₂'s reaction with dangling bonds and of the H's loss, with zero-point terms, HSE06 was 0.35 eV off on average (16% of their size). That missed our marks, but beat predicting no change between like cases. The others' mean misses were: HISS 0.36 eV (17%), r²SCAN 0.39 eV (18%). At the Si and Ge of a channel, its barriers counted from H₂ in the gas were on average 0.33 eV too low (21%), and its energies to free an H atom 0.48 eV too high (18%). Some of the measured barriers count from H₂ dissolved in the oxide, which could move that first error by 0.1 eV (6%) either way. Those are all in Si, SiGe, SiC or SiO₂, and no other material's, passivant's or step's energy was checked. For SiO₂ on Si(001) (model 2), the HSE06 barrier for holes from Si into amorphous SiO₂, as a mean over its interfaces, is 0.73 eV (16%) under the median of 4 laboratories' measurements. For SiO₂ on Si(001) (model 2), the HSE06 barrier for electrons from the valence edge of Si into amorphous SiO₂, as a mean over its interfaces, is 0.51 eV (12%) under the median of 2 laboratories' measurements. "], "members": [{"member": "a dangling bond on Si, backed by three Si (a model of the Pb1 centre), at H139, 1.1 Å into the Si from interface 2, Si(001) under SiO₂", "note": "In HSE06 and r²SCAN H259 starts on Si169 alone, and not midway in a bond.", "HSE06": -0.02, "HISS": 0.0, "r²SCAN": -0.04}, {"member": "a dangling bond on Si, backed by two O and one Si, at H134, 0.9 Å into the amorphous SiO₂ from interface 1, Si(001) under SiO₂", "note": "In HSE06 and r²SCAN H259 starts on Si146 alone, and not midway in a bond. In HSE06 and r²SCAN the program warned that an end may lie above its minimum, which would make the barrier from it too low. In HSE06 the path passes a well of at least 0.21 eV, so it is more than one step, and only one of its tops was climbed. In HSE06 the path dips at least 0.19 eV under its end on that side of the top, so the barrier from that dip is higher. The two paths differ in whether Si126–Si133 changes, so some of the functionals' spread may come from that.", "HSE06": 0.86, "HISS": 0.96, "r²SCAN": 0.88}], "agreement": {"margin": 0.05, "all methods": {"on_each_member's_sign": {"agree": 1, "disagree": 0, "too_close_to_tell": 1}, "on_each_pair's_order": {"agree": 1, "disagree": 0}}, "HISS against HSE06": {"on_each_member's_sign": {"agree": 1, "disagree": 0, "too_close_to_tell": 1}, "on_each_pair's_order": {"agree": 1, "disagree": 0}, "mean_difference": 0.06, "mean_absolute_difference_as_percent_of_the_mean_size": 13.6, "mean_absolute_difference_in_changes_between_members_as_percent_of_their_mean_size": 9.1}, "r²SCAN against HSE06": {"on_each_member's_sign": {"agree": 1, "disagree": 0, "too_close_to_tell": 1}, "on_each_pair's_order": {"agree": 1, "disagree": 0}, "mean_difference": 0.0, "mean_absolute_difference_as_percent_of_the_mean_size": 4.5, "mean_absolute_difference_in_changes_between_members_as_percent_of_their_mean_size": 4.5}}}]}